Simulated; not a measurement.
{"material": "amorphous SiO₂/largely crystalline HfO₂ with an oxide layer of 75% Th and 25% Mg", "family": "dipole layers between amorphous silica and largely crystalline hafnia", "design": {"dopant": "Th", "codopant": "Mg", "share": 25}, "added_cations_1e14_per_cm2": {"Mg": 1.81, "Th": 5.44}, "method": "Learned potentials made this structure. NEP89 quenched the two films, and PET-MAD relaxed them, and then, with every mass set to 25 u, melted the middle of the stack at 5000 K, held it at 3200 K for 4.5 ps, cooled it to 1400 K in 9 ps and then to 100 K, and relaxed it. r²SCAN at 500 eV (PAW, Γ point, dipole correction) then relaxed it for up to 12 steps, towards 0.12 eV/Å. Atoms tagged 0 stayed where the potentials put them, and those tagged 2 moved as one body. The undoped stacks' and crystalline oxides' values were calculated beforehand in the DFT code, with the same PAW files. A threshold shift is the vacuum step of a blank, which is the same stack with a layer of HfO₂, less this stack's.", "check_against_measurements": "This method missed its check: for six elements, differences between mean shifts were 0.32 V off, where 0.25 was allowed and predicting no change gives 0.44. That supports a large change's direction, and not its size. The other quantities are unchecked. No measured shift was compared for Th.", "limits": "There is no silicon channel, gate metal or fixed charge, and the layer was put at the interface by hand. The potentials have no explicit long-range electrostatics. PET-MAD's energies favour large dipoles more than r²SCAN's do, so it probably exaggerates differences between layers. The slab's free faces can set its gap. The melt's height is fixed by an assumed volume for each oxide, which the added thickness mostly repeats.", "note": "This is one small glass. Its step scatters from glass to glass by 0.6 to 1.2 V, depending on the layer, so only the mean of many is a prediction. A state's shares are as the DFT code divides it among the atoms, and another division would give other shares.", "zero_of_the_shifts": "The blank only adds HfO₂ to HfO₂, which should shift nothing, yet its vacuum step lies 0.26 ± 0.05 V from that of the stack with no layer, for an unknown cause. So the zero of these shifts is unsure by about that much, and those from the blank were mostly more negative than the measured ones.", "threshold_shift_of_all_cells_V": {"mean": -0.426, "standard_error": 0.066, "cells": 126, "mean_from_the_stack_with_no_layer": -0.151}, "r2SCAN": {"vacuum_step_hafnia_less_silica_eV": -0.947, "slab_gap_eV": 3.934, "highest_filled_state_shares": {"O": 0.94, "Si": 0.01, "Hf": 0.01, "Th": 0.03, "Mg": 0.01}, "lowest_empty_state_shares": {"O": 0.39, "Si": 0.0, "Hf": 0.61, "Th": 0.0, "Mg": 0.0}, "threshold_shift_V": -0.742, "largest_force_left_eV_per_angstrom": 0.087, "dopants": {"Mg": {"effective_coordination_number": 4.95, "oxygen_bond_angstrom": 2.06, "share_of_its_oxygens_on_Si": 0.73, "share_of_its_oxygens_on_Hf": 0.36}, "Th": {"effective_coordination_number": 6.0, "oxygen_bond_angstrom": 2.343, "share_of_its_oxygens_on_Si": 0.41, "share_of_its_oxygens_on_Hf": 0.52}}, "Si_O_Si_bridges": 40, "oxygens_on_one_Si": 15, "O_O_bonds": 0}, "structure_from_the_learned_potentials": {"cell_angstrom": [10.5, 10.5, 29.0], "elements": "O O O O O O O O O Si O O Si Si O Si Si Si O O O O O O O Si O O O O O Si O O O O O O O O O O Si Si Si O Si O O O Si O O O Si Si O O Si Si Si O Si O Si Si O O Si O Si Si O Hf O O O O O O O Hf Hf O O O Hf Hf O Hf O O O Hf Hf O Hf O O O Hf O O O O O O Hf O O O O Hf O O Hf O Hf Hf O O O O Hf O Hf O O O O O Hf O Hf Hf O Hf Hf O Hf O Hf O O Th O O Mg Th Th O Th Th O O Mg O O O Th O O O O O O", "tags": "1001000100101011101011011101100011011110001100100000001011101111101100002221211212211121211222111111121212112122211111221221121112222212212221221111111111111111111111", "positions_angstrom": [[9.437, 5.721, 19.743], [7.977, 2.748, 6.762], [0.426, 9.484, 7.344], [3.518, 9.692, 12.475], [2.584, 2.646, 5.634], [4.185, 0.449, 6.096], [9.515, 9.741, 5.158], [1.694, 5.665, 9.85], [2.039, 4.202, 7.661], [7.746, 1.691, 7.957], [3.384, 2.96, 14.609], [6.371, 1.012, 7.501], [2.452, 0.768, 9.301], [0.568, 9.525, 5.718], [4.226, 1.991, 12.122], [5.273, 4.93, 9.562], [1.316, 6.319, 11.304], [9.56, 9.828, 8.132], [7.009, 2.638, 12.129], [1.297, 8.131, 5.22], [8.391, 5.989, 10.108], [1.736, 9.991, 9.746], [8.597, 4.931, 5.52], [8.065, 8.152, 11.523], [7.67, 2.082, 9.568], [10.456, 1.538, 12.763], [0.085, 3.268, 6.132], [5.552, 5.829, 10.891], [4.804, 3.404, 9.901], [8.351, 9.051, 7.376], [9.152, 0.88, 7.962], [5.559, 10.349, 6.754], [2.46, 2.118, 10.204], [1.514, 5.448, 12.602], [2.138, 6.81, 7.396], [7.252, 0.531, 18.019], [9.407, 9.439, 9.73], [4.262, 0.652, 9.678], [5.05, 4.802, 13.236], [9.245, 4.48, 8.104], [2.243, 1.184, 7.787], [7.773, 6.522, 7.472], [8.8, 6.679, 11.511], [3.492, 8.358, 11.629], [9.147, 3.828, 6.596], [1.614, 5.299, 5.338], [4.046, 2.21, 10.593], [8.038, 7.598, 5.135], [1.598, 0.23, 5.385], [6.657, 4.666, 8.731], [1.607, 3.85, 6.142], [4.051, 5.562, 8.654], [10.165, 6.702, 6.5], [6.602, 9.758, 5.614], [8.057, 1.92, 11.182], [1.216, 6.734, 6.061], [1.189, 2.516, 13.133], [4.397, 8.519, 10.301], [5.142, 9.682, 9.524], [2.69, 1.112, 6.217], [5.319, 6.187, 12.509], [10.356, 7.083, 11.215], [8.032, 9.514, 10.721], [6.679, 9.772, 9.91], [2.764, 7.118, 16.438], [8.066, 5.465, 8.652], [9.6, 2.288, 11.573], [8.129, 0.317, 11.616], [8.619, 6.443, 6.099], [5.19, 9.317, 7.985], [2.451, 5.576, 8.409], [8.099, 9.102, 5.765], [5.59, 3.96, 22.048], [4.12, 7.461, 23.435], [2.824, 2.214, 23.81], [1.78, 4.196, 18.247], [5.267, 9.21, 23.861], [6.967, 5.689, 20.254], [4.323, 7.502, 16.846], [8.119, 3.962, 21.858], [9.813, 3.591, 18.539], [6.706, 5.71, 22.339], [1.456, 2.214, 22.335], [1.995, 2.232, 20.059], [1.636, 5.788, 20.247], [9.672, 8.374, 14.198], [1.457, 9.212, 22.333], [0.829, 2.271, 18.239], [0.018, 2.21, 23.862], [3.068, 0.262, 19.731], [2.942, 5.556, 16.037], [2.825, 9.215, 23.808], [2.823, 5.717, 23.809], [4.12, 0.461, 23.438], [8.189, 4.117, 19.74], [4.236, 10.179, 16.608], [3.032, 4.205, 19.755], [6.539, 8.708, 15.642], [6.94, 7.203, 18.081], [7.115, 3.93, 18.073], [3.302, 1.378, 15.945], [2.87, 7.462, 21.851], [1.602, 9.167, 20.142], [5.265, 5.71, 23.861], [10.009, 0.83, 18.932], [8.074, 5.714, 23.814], [7.249, 2.212, 20.154], [6.01, 2.202, 18.183], [0.34, 3.963, 22.049], [4.102, 5.964, 19.35], [0.341, 7.463, 22.048], [0.018, 9.212, 23.861], [9.371, 7.462, 23.441], [6.914, 9.212, 20.144], [9.367, 9.128, 19.865], [0.262, 9.93, 14.72], [10.483, 5.294, 16.148], [0.218, 5.586, 18.085], [4.119, 3.96, 23.439], [8.12, 0.462, 21.856], [10.317, 9.875, 16.587], [8.076, 2.214, 23.816], [8.121, 7.461, 21.856], [0.267, 9.334, 18.398], [1.51, 2.401, 16.366], [6.707, 2.213, 22.341], [5.248, 2.439, 16.383], [4.575, 3.526, 18.784], [4.082, 8.956, 19.518], [2.87, 0.463, 21.852], [5.592, 0.463, 22.049], [9.372, 0.461, 23.439], [0.341, 0.462, 22.045], [1.455, 5.714, 22.335], [2.844, 7.42, 19.75], [5.266, 2.211, 23.865], [6.708, 9.212, 22.338], [8.234, 0.333, 19.765], [5.594, 7.461, 22.047], [9.37, 3.962, 23.442], [8.076, 9.215, 23.813], [8.256, 7.377, 19.626], [2.867, 3.963, 21.854], [0.017, 5.713, 23.863], [4.54, 9.012, 14.611], [2.212, 0.214, 14.734], [6.696, 5.41, 15.623], [0.575, 9.178, 11.02], [5.767, 9.215, 17.903], [1.541, 4.279, 14.658], [3.967, 7.128, 12.553], [5.488, 5.447, 17.395], [8.034, 7.054, 14.839], [9.781, 7.498, 18.074], [1.961, 0.394, 18.089], [2.679, 1.004, 12.973], [9.715, 1.067, 14.138], [2.026, 7.827, 11.24], [4.772, 0.892, 19.066], [5.63, 2.813, 13.925], [8.571, 5.901, 12.857], [4.795, 0.732, 14.358], [1.856, 7.307, 17.858], [6.233, 7.24, 13.343], [2.324, 8.1, 15.262], [0.688, 0.098, 12.358]]}, "structure_after_r2SCAN": {"cell_angstrom": [10.5, 10.5, 29.0], "elements": "O O O O O O O O O Si O O Si Si O Si Si Si O O O O O O O Si O O O O O Si O O O O O O O O O O Si Si Si O Si O O O Si O O O Si Si O O Si Si Si O Si O Si Si O O Si O Si Si O Hf O O O O O O O Hf Hf O O O Hf Hf O Hf O O O Hf Hf O Hf O O O Hf O O O O O O Hf O O O O Hf O O Hf O Hf Hf O O O O Hf O Hf O O O O O Hf O Hf Hf O Hf Hf O Hf O Hf O O Th O O Mg Th Th O Th Th O O Mg O O O Th O O O O O O", "tags": "1001000100101011101011011101100011011110001100100000001011101111101100002221211212211121211222111111121212112122211111221221121112222212212221221111111111111111111111", "positions_angstrom": [[9.885, 5.535, 19.7], [7.977, 2.748, 6.762], [0.426, 9.484, 7.344], [3.654, 9.661, 12.367], [2.584, 2.646, 5.634], [4.185, 0.449, 6.096], [9.515, 9.741, 5.158], [1.7, 5.67, 9.841], [2.039, 4.202, 7.661], [7.746, 1.691, 7.957], [3.576, 2.653, 14.574], [6.371, 1.012, 7.501], [2.413, 0.746, 9.306], [0.568, 9.525, 5.718], [4.344, 1.95, 12.071], [5.257, 4.866, 9.536], [1.332, 6.31, 11.304], [9.56, 9.828, 8.132], [7.135, 2.702, 12.122], [1.297, 8.131, 5.22], [8.366, 6.046, 10.084], [1.648, 9.982, 9.719], [8.597, 4.931, 5.52], [8.094, 8.172, 11.57], [7.696, 2.091, 9.562], [10.569, 1.58, 12.726], [0.085, 3.268, 6.132], [5.558, 5.673, 10.911], [4.776, 3.325, 9.776], [8.351, 9.051, 7.376], [9.152, 0.88, 7.962], [5.559, 10.349, 6.754], [2.452, 2.08, 10.23], [1.567, 5.432, 12.582], [2.138, 6.81, 7.396], [7.717, 0.338, 17.883], [9.373, 9.424, 9.722], [4.217, 0.593, 9.663], [4.874, 4.692, 13.26], [9.245, 4.48, 8.104], [2.243, 1.184, 7.787], [7.773, 6.522, 7.472], [8.831, 6.7, 11.478], [3.526, 8.307, 11.568], [9.147, 3.828, 6.596], [1.614, 5.299, 5.338], [4.052, 2.168, 10.564], [8.038, 7.598, 5.135], [1.598, 0.23, 5.385], [6.657, 4.666, 8.731], [1.607, 3.85, 6.142], [4.051, 5.562, 8.654], [10.165, 6.702, 6.5], [6.602, 9.758, 5.614], [8.143, 1.944, 11.165], [1.216, 6.734, 6.061], [1.339, 2.494, 13.117], [4.336, 8.413, 10.176], [5.105, 9.638, 9.526], [2.69, 1.112, 6.217], [5.302, 6.028, 12.511], [10.378, 7.087, 11.159], [8.023, 9.521, 10.732], [6.616, 9.741, 9.999], [3.35, 6.805, 16.432], [8.066, 5.465, 8.652], [9.71, 2.275, 11.503], [8.161, 0.339, 11.6], [8.619, 6.443, 6.099], [5.19, 9.317, 7.985], [2.451, 5.576, 8.409], [8.099, 9.102, 5.765], [6.059, 3.755, 21.919], [4.589, 7.256, 23.306], [3.293, 2.009, 23.681], [2.291, 3.941, 18.159], [5.736, 9.006, 23.732], [7.4, 5.481, 20.069], [4.83, 7.245, 16.997], [8.588, 3.757, 21.729], [10.3, 3.438, 18.509], [7.175, 5.506, 22.21], [1.925, 2.009, 22.206], [2.475, 2.006, 19.973], [2.086, 5.594, 20.103], [9.86, 8.383, 14.101], [1.926, 9.008, 22.204], [1.253, 2.092, 18.16], [0.487, 2.006, 23.733], [3.523, 0.076, 19.606], [3.556, 5.235, 16.114], [3.294, 9.01, 23.679], [3.292, 5.512, 23.68], [4.589, 0.256, 23.309], [8.646, 3.908, 19.622], [4.555, 9.878, 16.478], [3.52, 3.984, 19.663], [6.851, 8.596, 15.485], [7.504, 7.07, 17.875], [7.643, 3.66, 17.909], [3.512, 1.066, 15.924], [3.339, 7.258, 21.722], [2.078, 8.985, 20.0], [5.734, 5.505, 23.731], [10.479, 0.649, 18.877], [8.543, 5.508, 23.685], [7.694, 2.008, 20.042], [6.462, 1.986, 18.04], [0.809, 3.758, 21.92], [4.589, 5.734, 19.362], [0.81, 7.258, 21.918], [0.487, 9.007, 23.732], [9.84, 7.257, 23.312], [7.387, 9.007, 20.006], [9.839, 8.948, 19.758], [0.303, 9.996, 14.636], [11.05, 5.119, 16.163], [0.746, 5.395, 18.116], [4.588, 3.755, 23.31], [8.589, 0.257, 21.727], [10.606, 9.745, 16.546], [8.545, 2.009, 23.686], [8.59, 7.256, 21.727], [0.716, 9.145, 18.288], [1.748, 2.205, 16.266], [7.176, 2.008, 22.211], [5.547, 2.226, 16.32], [5.136, 3.332, 18.799], [4.57, 8.784, 19.45], [3.339, 0.258, 21.723], [6.061, 0.258, 21.919], [9.842, 0.256, 23.31], [0.81, 0.257, 21.915], [1.924, 5.509, 22.206], [3.365, 7.233, 19.625], [5.736, 2.006, 23.736], [7.177, 9.007, 22.209], [8.687, 0.143, 19.641], [6.063, 7.256, 21.918], [9.839, 3.757, 23.313], [8.544, 9.01, 23.684], [8.744, 7.202, 19.497], [3.336, 3.758, 21.725], [0.486, 5.508, 23.734], [4.821, 8.869, 14.428], [2.352, -0.033, 14.704], [6.993, 5.186, 15.506], [0.569, 9.166, 11.063], [6.206, 9.046, 17.758], [1.956, 4.2, 14.63], [4.053, 7.094, 12.474], [6.02, 5.239, 17.456], [8.219, 6.932, 14.768], [10.317, 7.294, 18.031], [2.456, 0.259, 17.912], [2.842, 0.946, 13.001], [9.762, 1.146, 14.084], [2.029, 7.825, 11.282], [5.221, 0.671, 18.898], [5.756, 2.735, 13.939], [8.686, 5.863, 12.796], [4.981, 0.591, 14.261], [2.359, 7.07, 17.772], [6.304, 7.0, 13.339], [2.977, 7.681, 15.163], [0.762, 0.105, 12.374]]}, "run_times": ["melt and quench of 2 cells with the learned potential PET-MAD, 64 runs (166 atoms): 3,061 to 6,061 s each on 4 vCPUs (AMD EPYC, Intel Xeon).", "r²SCAN relaxation, 127 runs (166 atoms): 162 to 914 s each on 16 vCPUs (AMD EPYC, Intel Xeon).", "HSE06 single point, 4 runs (166 atoms): 492 to 948 s each on 16 vCPUs (AMD EPYC, Intel Xeon)."]}